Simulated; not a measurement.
{"formula": "YB2C2", "space_group": "P4/mbm", "property": "Raman spectrum", "method": {"name": "harmonic modes at Γ, from force constants by perturbation theory in r²SCAN", "program": "The DFT code, with our own scripts for the modes and their symmetries", "known_error": "In our tests on 8 metals, half of 23 measured Raman lines were met within 2.1%, but three were 13 to 15% off."}, "notes": ["Only a few kinds of bond are examined in naming a mode's motion, so it may also stretch others.", "The lines' areas aren't calculated.", "The k-points can move a metal's low modes far: in our tests a denser mesh raised one by half in one metal, and made a large imaginary one real in another."], "caution": "Some of these results are doubtful; see the notes after them.", "structure": {"cell": {"a": 5.336, "c": 3.578}, "sites": [["Y", "2a", 0, 0, 0], ["B", "4h", 0.1366, 0.6366, 0.5], ["C", "4h", 0.338, 0.838, 0.5]], "relaxed_in": "r²SCAN", "starting_structure": "a calculated one from the Materials Project"}, "values": {"lines_allowed_by_symmetry": 8, "strongest_line_cm-1": null, "strongest_line_percent_of_area": null, "strongest_line_efficiency_1e-9_per_cm_per_sr": null, "total_efficiency_1e-9_per_cm_per_sr": null, "lines": [{"frequency_cm-1": 375, "symmetry": "B1g", "kinetic_energy_and_motion": "C 66%, B 34%"}, {"frequency_cm-1": 406, "symmetry": "Eg", "kinetic_energy_and_motion": "C 89%"}, {"frequency_cm-1": 488, "symmetry": "Eg", "kinetic_energy_and_motion": "B 89%"}, {"frequency_cm-1": 625, "symmetry": "A1g", "kinetic_energy_and_motion": "B 55%, C 45%"}, {"frequency_cm-1": 908, "symmetry": "B1g", "kinetic_energy_and_motion": "B 66%, C 34%; stretches B–C"}, {"frequency_cm-1": 957, "symmetry": "B2g", "kinetic_energy_and_motion": "B 73%, C 27%; stretches B–C"}, {"frequency_cm-1": 1169, "symmetry": "B2g", "kinetic_energy_and_motion": "C 73%, B 27%; stretches B–C"}, {"frequency_cm-1": 1337, "symmetry": "A1g", "kinetic_energy_and_motion": "C 55%, B 45%; stretches B–C"}], "optical_modes_by_where_symmetry_allows_them": {"Raman": "2A1g + 2B1g + 2B2g + 2Eg", "infrared": "2A2u + 5Eu", "neither Raman nor infrared": "A1u + 2A2g + 2B1u"}}, "ground_state": {"method": "r²SCAN", "program": "dft", "energy_above_hull_meV_per_atom": 0, "magnetic_order": "none"}, "notes_on_the_results": {"notes": ["In r²SCAN the crystal has no gap, so any laser would be in resonance.", "A separate calculation of its harmonic spectrum, by frozen waves, found no imaginary mode at its own wavevectors."]}, "run_times": {"this_property": ["r²SCAN DFPT Γ-point phonons with their ground state (10 atoms, 882 k-points): 2.8 min on 16 vCPUs (AMD EPYC)."]}}